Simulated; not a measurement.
{"formula": "Ba2MgBiSb", "space_group": "Cmc2_1", "property": "lattice thermal conductivity", "of": {"temperature_K": 300}, "method": {"name": "the phonons' Boltzmann equation with three-phonon, four-phonon and isotope scattering, and wave-like tunnelling between branches, on forces from r²SCAN+rVV10", "program": "The DFT code, phono3py 4.13 and FourPhonon 1.3, with our own scripts for the force constants", "known_error": "In our test of r²SCAN near 300 K on 44 crystals that are bonded in three dimensions, it lay typically 13% above single crystals' measured values and 50% above polycrystals', and one in ten was off by a factor of 2."}, "notes": ["Ba and Mg are ordered here on sites with like surroundings, over which a real sample may mix them at random. The conductivity is the ordered model's. Scattering by disorder is left out, so the disordered alloy's may be several times lower, above all where it mixes unlike masses.", "The conductivity is a mean over directions, for the perfect lattice as it is at 0 K, whether or not that survives to this temperature.", "The force constants were fitted to the forces in 142 randomly displaced supercells, with Born charges found by perturbation theory with r²SCAN.", "The strongest bonds set the cubic forces' share, which says little of a loosely held atom.", "The carriers' medians are weighted by the heat that each mode carries, and that of the free path needn't be the product of the other two. These medians follow whichever modes still carry the heat, so more scattering can raise them.", "Branches are counted from the lowest at each wavevector.", "The phonons' mesh has 810 wavevectors, and a listed mode's share of the heat is that of all its equivalent wavevectors together. The modes nearest Γ also stand for the longer waves that the mesh misses, so their shares, and those of the lowest frequencies, depend on the mesh.", "Tunnelling between branches is in the conductivity, and is left out of the shares of the heat and of the medians.", "An element's sites are numbered in the order in which the structure lists them.", "Wavevectors q are in the reciprocal axes of the conventional cell. After ≡ comes the shortest equivalent one.", "The vibrations are calculated without spin–orbit coupling, which can shift them with such heavy atoms.", "The remaining notes are on the crystal's structure and ground state.", "The ground state's two gaps alone don't show whether spin–orbit coupling has inverted the bands.", "Without spin–orbit coupling, the gap in r²SCAN+rVV10 of a compound of Pb, Bi or Po can be far wider than the real one, as it is in PbTe and Bi₂Te₃.", "With spin–orbit coupling a gap in r²SCAN+rVV10 is usually too narrow, unless the bands are inverted, so it needn't be nearer the real one than the gap without."], "structure": {"cell": {"a": 4.957, "b": 18.597, "c": 8.423}, "sites": [["Ba", "4a", 0, 0.033, 0], ["Ba", "4a", 0, 0.2022, 0.3171], ["Mg", "4a", 0, 0.4085, 0.145], ["Bi", "4a", 0, 0.1693, 0.7258], ["Sb", "4a", 0, 0.44, 0.7946]], "relaxed_in": "r²SCAN+rVV10", "starting_structure": "a calculated one from the Open Quantum Materials Database"}, "values": {"conductivity_W_per_m_K": 1.6, "conductivity_by_axis_W_per_m_K": {"a": 2.1, "b": 1.1, "c": 1.5}, "isotopically_pure_conductivity_W_per_m_K": 1.6, "conductivity_in_100_nm_grains_W_per_m_K": 1.1, "conductivity_by_axis_within_one_100_nm_grain_W_per_m_K": {"a": 1.5, "b": 0.72, "c": 1.1}, "frequency_below_which_heat_is_carried_in_100_nm_grains_cm-1": {"50%": 36, "90%": 80}, "percent_of_heat_by_the_lowest_three_branches_in_100_nm_grains": 61, "lattice_thermal_diffusivity_mm2_per_s": 1.5, "isochoric_heat_capacity_MJ_per_m3_K": 1.04, "heat_carriers": {"median_free_path_nm": 29, "median_speed_km_per_s": 1.4, "median_lifetime_ps": 17, "percent_of_heat_capacity_that_carries_half_the_heat": 1.4}, "frequency_below_which_heat_is_carried_cm-1": {"50%": 28, "90%": 71}, "percent_of_heat_by_frequency_cm-1": {"0 to 10": 7, "10 to 20": 23, "20 to 30": 25, "30 to 40": 15, "40 to 50": 9, "50 to 60": 6, "60 to 70": 5, "70 to 80": 4, "80 to 90": 2, "over 90": 4}, "percent_of_heat_by_branch": {"1": 25, "2": 21, "3": 26, "4": 5, "5": 3, "6": 3, "7 to 30": 17}, "modes_that_carry_the_most_heat": [{"branch": 3, "at": "q = (1/15, 0, 0)", "equivalent_wavevectors": 2, "frequency_cm-1": 15, "speed_km_per_s": 3.4, "lifetime_ps": 120, "percent_of_heat": 3.6}, {"branch": 3, "at": "q = (0, 0, 1/9)", "equivalent_wavevectors": 2, "frequency_cm-1": 12, "speed_km_per_s": 2.5, "lifetime_ps": 170, "percent_of_heat": 2.9}, {"branch": 3, "at": "q = (0, 1/3, 1/9)", "equivalent_wavevectors": 4, "frequency_cm-1": 22, "speed_km_per_s": 2.8, "lifetime_ps": 49, "percent_of_heat": 2.3}, {"branch": 1, "at": "q = (1/15, 0, 1/9)", "equivalent_wavevectors": 4, "frequency_cm-1": 10, "speed_km_per_s": 1.5, "lifetime_ps": 210, "percent_of_heat": 2.2}, {"branch": 2, "at": "q = (1/15, 1/3, 1/9)", "equivalent_wavevectors": 8, "frequency_cm-1": 16, "speed_km_per_s": 1.8, "lifetime_ps": 67, "percent_of_heat": 2.2}, {"branch": 3, "at": "q = (1/15, 0, 1/9)", "equivalent_wavevectors": 4, "frequency_cm-1": 21, "speed_km_per_s": 3.2, "lifetime_ps": 41, "percent_of_heat": 2.1}, {"branch": 3, "at": "q = (0, 1/3, 0)", "equivalent_wavevectors": 2, "frequency_cm-1": 18, "speed_km_per_s": 2.9, "lifetime_ps": 57, "percent_of_heat": 2.0}, {"branch": 3, "at": "q = (1/15, 1/3, 1/9)", "equivalent_wavevectors": 8, "frequency_cm-1": 28, "speed_km_per_s": 3.1, "lifetime_ps": 16, "percent_of_heat": 1.6}], "heat_capacity_weighted_anharmonic_linewidth_percent_of_frequency": 1.7, "cubic_forces_at_classical_thermal_displacements_percent_of_harmonic": 19, "four_phonon_percent_of_heat_carrying_phonons_scattering": 7, "tunnelling_percent_of_conductivity": 4}, "ground_state": {"method": "r²SCAN+rVV10", "program": "dft", "energy_above_hull_meV_per_atom": 5, "magnetic_order": "none"}, "notes_on_the_results": {"notes": ["The conductivity would be 7% higher without four-phonon scattering, and 1% lower in the relaxation-time approximation.", "Our own correction for the longest sound waves, which phono3py's mesh samples poorly, gives 11% of the conductivity.", "The grains' walls are taken to scatter every phonon. The conductivity in grains includes 0.07 W/(m K) of tunnelling, which was calculated again with the walls' scattering added to the modes' widths. The values by axis within one grain include tunnelling.", "Tunnelling isn't calculated again for the mean values without four-phonon scattering and with one isotope of each element, but is held at 0.07 W/(m K).", "By the fitted force constants, the lowest optical mode at Γ is 47 cm⁻¹, moving the atoms mostly along a, with 53% of its kinetic energy on Bi and 43% on Ba (43% on Ba2); and the lowest mode of the waves that double the cell, at q = (1, 0, 1/2) ≡ (0, 1, 1/2), is 20 cm⁻¹, with 47% of its kinetic energy on Ba (34% on Ba2 and 13% on Ba1) and 43% on Bi. Under 40 cm⁻¹ the fit can be off by tens of cm⁻¹, and can hide a weak instability. A mode can be low because its atoms are heavy, so these shares needn't show which atom is held most loosely.", "A separate calculation of its harmonic spectrum, by frozen waves, found no imaginary mode at its own wavevectors."]}, "run_times": {"this_property": ["Drawing of randomly displaced supercells: 2 s on 4 vCPUs (AMD EPYC).", "r²SCAN+rVV10 single point, 146 runs: from 7 s (30 atoms, 8 k-points) to 32 s (50 atoms, 2×2×2 k-mesh) on 16 vCPUs, summing to 34 min.", "r²SCAN DFPT permittivity and Born charges with their ground state (10 atoms, 60 k-points, 225-point k-mesh for the density and further k-points of its own for the field's response): 76 s on 16 vCPUs (AMD EPYC).", "phono3py and FourPhonon, phonon Boltzmann transport with three-phonon scattering and randomly sampled four-phonon processes, after a fit of force constants to given forces (10 atoms, 810 three-phonon q-points): 2.9 min on 16 vCPUs (Intel Xeon).", "Together these used 10 vCPU-hours."]}}